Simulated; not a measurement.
{"formula": "BaSr3Te4", "space_group": "Pm-3m", "property": "refractive index and optical absorption", "method": {"name": "r²SCAN+rVV10 by independent particles, moved to HSE06's gap, without excitons, local fields, phonons or spin–orbit coupling", "program": "dft", "known_error": "In our tests on 54 crystals with direct gaps over 1.2 eV, it missed the refractive index measured below the gap by 3% on average, while Abbe numbers were about a quarter too high, and absorption near the edge was often only half the measured."}, "notes": ["If p, d or f levels of Te form a band edge, spin–orbit coupling mixes them, which can brighten a weak or forbidden transition, though not one that parity forbids.", "The onsets share the error of HSE06's gap. In our tests on 150 semiconductors to which it gave 1 to 4 eV, HSE06 missed the measured gap by 0.3 eV on average, and was up to about 1 eV too narrow in ionic ones.", "The remaining notes are on the crystal's structure and ground state.", "The gap in r²SCAN+rVV10 is typically 20 to 30% too narrow, by our tests.", "With spin–orbit coupling a gap in r²SCAN+rVV10 is usually too narrow, so it needn't be nearer the real one than the gap without."], "caution": "Some of these results are doubtful; see the notes after them.", "values": {"refractive_index_at_long_wavelengths": 2.33, "electronic_permittivity": 5.44, "refractive_index_at_589_nm": 2.51, "abbe_number": null, "onset_of_direct_absorption_at_1_per_μm_eV": 2.89, "onset_above_band_gap_eV": 0.5, "onset_of_direct_absorption_at_10_per_μm_eV": 3.2, "direct_absorption_at_589_nm_per_μm": 0, "efficiency_of_an_ideal_solar_cell_0.5_μm_thick_by_direct_absorption_percent": 7.3}, "structure": {"cell": {"a": 6.766}, "sites": [["Ba", "1a", 0, 0, 0], ["Sr", "3c", 0, 0.5, 0.5], ["Te", "1b", 0.5, 0.5, 0.5], ["Te", "3d", 0.5, 0, 0]], "relaxed_in": "r²SCAN+rVV10", "starting_structure": "a calculated one from the Alexandria database"}, "ground_state": {"method": "r²SCAN+rVV10", "program": "dft", "energy_above_hull_meV_per_atom": 20, "magnetic_order": "none"}, "notes_on_the_results": {"notes": ["Every transition is moved up by 0.37 eV, which makes the least direct gap 2.39 eV, as in HSE06. That is also its band gap.", "The transition across r²SCAN+rVV10's least direct gap, at Γ, is weak: its Kane energy 2|p|²/m is 0.11 eV, as a mean over polarisations. Several states lie at each end, and the Kane energy is summed over those at one end. The first transition at that point whose mean Kane energy is 1 eV or more lies 0.51 eV higher.", "Direct absorption that is under 1 per μm, but can still matter in a thick piece, begins at the least direct gap of 2.39 eV.", "Up to 9 eV, the mean ε₂, smoothed, has peaks of 8.9 at 5.7 eV and 8.6 at 6.5 eV.", "The index rises by 0.1801 from 656 to 486 nm, for an Abbe number of 8.4, which doesn't count, since the crystal absorbs at or near those wavelengths.", "Sunlight (AM1.5G) offers 7.6 mA/cm² above the band gap of 2.39 eV, of which a film 500 nm thick on a mirror, with no reflection at its front, absorbs 3.8. With only the radiative loss of a perfect absorber with that gap, a film's efficiency would be 7.3%.", "Spin–orbit coupling, which is left out, narrows the least direct gap by 0.30 eV, and may move the onsets by as much. The absorption at 589 nm could then be much stronger. A solar cell's efficiency could be far from this one."]}, "run_times": {"this_property": ["HSE06 single point (8 atoms, 32 k-points): 9 s on 16 vCPUs (AMD EPYC).", "r²SCAN+rVV10 single point with independent-particle optics, 2 runs (8 atoms, 54 k-points): 17 s (1 k-point for the optics, 38 empty bands) and 1.7 min (73 empty bands) on 4 vCPUs (AMD EPYC).", "Together these used 10 vCPU-minutes."]}}